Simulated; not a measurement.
{"formula": "CuGaTeSe", "space_group": "Cc", "property": "point defect", "of": {"defect": "Te vacancy"}, "method": {"name": "HSE06 supercell at one k-point, with the atoms held where r²SCAN+rVV10 left them after a search in PBEsol, and corrected for its size", "program": "VASP 6.6.1, with our DFT code for the band gap and the permittivities, and pydefect 0.10.1 for the correction", "known_error": "Seven anion vacancies' levels were 0.5 eV from measured ones on average."}, "notes": ["Charges from +2 to −4 were calculated, in a supercell of 48 atoms whose images lie 10.8 Å apart. There, at one mean-value k-point, away from Γ, VASP relaxed 19 defect structures with PBEsol, and then, with r²SCAN+rVV10, the best at each charge that the defect held. A relaxation stops, often at its first step in the second functional, once it is predicted to gain under 4 meV more in the first or 8 meV in the second, and that gain is counted. One that runs out of steps may have up to 50 meV left. The size correction (after Kumagai and Oba) uses a static permittivity of 12.4 to 13.5 by axis.", "Only the nearest neighbours are listed, so longer bonds may be left out.", "The remaining notes are on the crystal's structure and ground state.", "r²SCAN+rVV10 puts Cu's and Ag's filled d levels too high, so such a compound's gap is typically 0.6 to 1.1 eV too narrow, and can close."], "caution": "Some of these results are doubtful; see the notes after them.", "structure": {"cell": {"a": 8.189, "b": 8.187, "c": 7.026, "beta": 125.01}, "sites": [["Cu", "4a", 0, 0.138, 0], ["Ga", "4a", 0.0242, 0.3854, 0.4995], ["Te", "4a", 0.1337, 0.1195, 0.7503], ["Se", "4a", 0.1417, 0.3725, 0.2492]], "relaxed_in": "r²SCAN+rVV10", "starting_structure": "a calculated one from the Open Quantum Materials Database"}, "values": {"host_band_gap_eV": 1.36, "stable_charges": [2, 0, -1, -2], "transition_levels": [{"charges": "+2/0", "above_valence_band_eV": 0.09, "below_conduction_band_eV": 1.27}, {"charges": "0/-1", "above_valence_band_eV": 0.99, "below_conduction_band_eV": 0.37}, {"charges": "-1/-2", "above_valence_band_eV": 1.0, "below_conduction_band_eV": 0.36}]}, "ground_state": {"method": "r²SCAN+rVV10", "program": "our DFT code", "energy_above_hull_meV_per_atom": 14, "magnetic_order": "none"}, "notes_on_the_results": {"notes": ["VASP then ran HSE06 on six of the defect's structures and on the perfect cell, with the atoms held. Those are the states that were stable in r²SCAN or might become so, and the hybrid hasn't tested any other charge. The valence-band top is the perfect cell's highest level, moved by r²SCAN's step from its k-point to the true top, and the gap of 1.4 eV is HSE06's by our DFT code. These values leave out spin–orbit coupling, which narrows the ground state's gap by 0.08 eV.", "As the Fermi level rises through the gap, the defect's charge goes from +2 to 0, then −1, then −2. (+2/0) lies 0.09 eV above the valence-band top and 1.27 eV below the conduction-band bottom. It takes more than one electron at once (negative U), and there the charge +1 lies 0.71 eV higher. (0/−1) lies 0.99 eV above the valence-band top and 0.37 eV below the conduction-band bottom. (−1/−2) lies 1.00 eV above the valence-band top and 0.36 eV below the conduction-band bottom.", "Counting from the valence-band top, the study from r²SCAN+rVV10's energies, in the same gap, has (+2/0) at 0.03 eV; (0/−2) at 0.88 eV.", "At a charge of +2, its 2 nearest Cu (at first 2.55 Å away) move about 0.45 Å outwards, and its 2 nearest Ga (at first 2.62 Å away) move by 0.6 to 0.8 Å outwards. At a charge of 0, its 2 nearest Cu (at first 2.55 Å away) move about 0.45 Å outwards, and its 2 nearest Ga (at first 2.62 Å away) move about 0.5 Å inwards. At a charge of −1, with one unpaired electron and 54% of the atoms' spin on two Ga and one Se, its 2 nearest Cu (at first 2.55 Å away) move about 0.4 Å outwards, and its 2 nearest Ga (at first 2.62 Å away) move about 0.65 Å inwards. At a charge of −2, one Cu atom nearby moves 1.7 Å towards the site, and then has 2 Ga at 2.35 to 2.48 Å, 1 Cu at 2.55 Å and 1 Te at 2.84 Å.", "That near the valence-band top, and at so high a charge, (+2/0) may not lie in the gap at all, given the error of the correction for the cell's size.", "The charge −1 is stable by only 0.01 eV, which is within this method's error, so it may not be stable at all."]}, "run_times": {"this_property": ["Our DFT code, r²SCAN single point, 2 runs (8 atoms): 7 s (60 k-points) and 16 s (200 k-points) on 4 vCPUs (AMD EPYC).", "Our DFT code, r²SCAN single point with band energies (8 atoms, 128 k-points, bands at 172 k-points): 19 s on 16 vCPUs (AMD EPYC).", "Our DFT code, r²SCAN single point with band energies (8 atoms, 128 k-points, bands at 5 k-points): 12 s on 4 vCPUs (AMD EPYC).", "Our DFT code, HSE06 single point with band energies (8 atoms, 75 k-points, bands at 2 k-points): 2.0 min on 16 vCPUs (AMD EPYC).", "Our DFT code, r²SCAN single point with band energies (8 atoms, 100 k-points, bands at 4 k-points): 14 s on 4 vCPUs (AMD EPYC).", "Our DFT code, r²SCAN DFPT Γ-point phonons, permittivity and Born charges with their ground state (8 atoms, 200 k-points, further k-points of its own for the field's response): 4.8 min on 16 vCPUs (AMD EPYC).", "pydefect, finite-size charge corrections, 30 runs: 2 to 3 s each on 4 vCPUs, summing to 81 s.", "Its runs, timed or not, include those on the perfect crystal, and the semilocal search for the defect's structures."]}}